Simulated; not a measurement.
{"formula": "Sc2V3O8", "space_group": "P-1", "property": "Raman spectrum", "method": {"name": "harmonic modes at Γ, from force constants by displacements in r²SCAN+U", "program": "The DFT code, with our own scripts for the modes and their symmetries", "known_error": "In our tests on 11 magnets with a gap, ten of them with a U, half of 62 measured Raman lines were met within 1.2%, and nine in ten within 3.8%."}, "notes": ["Only a few kinds of bond are examined in naming a mode's motion, so it may also stretch others.", "Scattering by magnons is left out.", "The remaining notes are on the crystal's structure and ground state.", "In our tests on oxides, the gap in r²SCAN with a U missed measured ones by 0.5 eV on average, and was about as often too wide as too narrow.", "r²SCAN+U can choose the wrong magnetic order, or give one to a crystal that really has none.", "With a U, an order of the d orbitals can distort a crystal far more than it really does."], "structure": {"cell": {"a": 4.982, "b": 5.752, "c": 6.01, "alpha": 118.34, "beta": 107.87, "gamma": 90.22}, "sites": [["Sc", "2i", 0.1648, 0.7304, 0.4632], ["V", "1a", 0, 0, 0], ["V", "2i", 0.4979, 0.7362, 0.0091], ["O", "2i", 0.0917, 0.1136, 0.7626], ["O", "2i", 0.0919, 0.6477, 0.7621], ["O", "2i", 0.4139, 0.6191, 0.2195], ["O", "2i", 0.4313, 0.1157, 0.2154]], "relaxed_in": "r²SCAN+U (U = 1 eV on V)", "starting_structure": "a calculated one from the Alexandria database"}, "values": {"lines_allowed_by_symmetry": 18, "strongest_line_cm-1": null, "strongest_line_percent_of_area": null, "strongest_line_efficiency_1e-9_per_cm_per_sr": null, "total_efficiency_1e-9_per_cm_per_sr": null, "lines": [{"frequency_cm-1": 194, "symmetry": "Ag", "kinetic_energy_and_motion": "V 72%, Sc 18%"}, {"frequency_cm-1": 215, "symmetry": "Ag", "kinetic_energy_and_motion": "V 60%, Sc 30%"}, {"frequency_cm-1": 231, "symmetry": "Ag", "kinetic_energy_and_motion": "Sc 52%, O 28%, V 20%"}, {"frequency_cm-1": 249, "symmetry": "Ag", "kinetic_energy_and_motion": "O 55%, Sc 39%"}, {"frequency_cm-1": 294, "symmetry": "Ag", "kinetic_energy_and_motion": "Sc 71%, O 29%"}, {"frequency_cm-1": 337, "symmetry": "Ag", "kinetic_energy_and_motion": "O 60%, Sc 33%"}, {"frequency_cm-1": 362, "symmetry": "Ag", "kinetic_energy_and_motion": "O 75%"}, {"frequency_cm-1": 389, "symmetry": "Ag", "kinetic_energy_and_motion": "O 59%, V 25%, Sc 16%"}, {"frequency_cm-1": 398, "symmetry": "Ag", "kinetic_energy_and_motion": "O 65%, V 30%"}, {"frequency_cm-1": 417, "symmetry": "Ag", "kinetic_energy_and_motion": "O 87%; stretches V–O"}, {"frequency_cm-1": 435, "symmetry": "Ag", "kinetic_energy_and_motion": "O 82%"}, {"frequency_cm-1": 467, "symmetry": "Ag", "kinetic_energy_and_motion": "O 90%; stretches V–O"}, {"frequency_cm-1": 483, "symmetry": "Ag", "kinetic_energy_and_motion": "O 96%; stretches V–O"}, {"frequency_cm-1": 520, "symmetry": "Ag", "kinetic_energy_and_motion": "O 76%, V 23%"}, {"frequency_cm-1": 548, "symmetry": "Ag", "kinetic_energy_and_motion": "O 84%; stretches V–O"}, {"frequency_cm-1": 572, "symmetry": "Ag", "kinetic_energy_and_motion": "O 96%; stretches V–O"}, {"frequency_cm-1": 632, "symmetry": "Ag", "kinetic_energy_and_motion": "O 99%; stretches V–O"}, {"frequency_cm-1": 712, "symmetry": "Ag", "kinetic_energy_and_motion": "O 98%; stretches V–O"}], "optical_modes_by_where_symmetry_allows_them": {"Raman": "18Ag", "infrared": "18Au"}}, "ground_state": {"method": "r²SCAN+U", "program": "dft", "energy_above_hull_meV_per_atom": 9, "magnetic_order": "antiferromagnetic"}, "notes_on_the_results": {"notes": ["The lines' areas aren't calculated. The DFT code gives a magnet's only in a GGA, and in PBEsol without a U this one has no gap, or almost none.", "A separate calculation of its harmonic spectrum, by frozen waves, found no imaginary mode at its own wavevectors.", "The remaining notes are on the crystal's structure and ground state.", "The crystal's relaxation began in space group C2/m with 13 atoms in the primitive cell, and didn't keep that symmetry.", "Against the structure on which the magnetic orders were first compared, the lowest one's relaxation shifts atoms by up to 0.06 Å."]}, "run_times": {"this_property": ["r²SCAN+U finite-difference Γ-point phonons with their ground state (26 atoms, 80 k-points, spin-polarised): 26 min on 16 vCPUs (AMD EPYC).", "PBEsol single point (26 atoms, 40 k-points, spin-polarised): 7 s on 16 vCPUs (AMD EPYC).", "Together these used 7.1 vCPU-hours."]}}